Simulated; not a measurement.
{"formula": "Zn(N3)2", "space_group": "P2_1/c", "property": "electronic permittivity and Born charges", "method": {"name": "HSE06 perturbation theory, with the ions held, on the structure from r²SCAN+rVV10", "program": "dft", "known_error": "In our tests of HSE06 on 19 crystals without moments, the electronic permittivity was typically 2% from the measured one, and at worst 35% too low."}, "notes": ["Those differ slightly, which adds to the error of any difference between the runs, and can by itself fail a check.", "The indices and the reflectance, at normal incidence, hold well below the gap and above the vibrations, and the polarisability is by Clausius and Mossotti's relation. A single permittivity is a mean over directions, and the single index and the reflectance follow from the mean electronic permittivity. The principal indices are listed lowest first, and the birefringence is their spread.", "Tensors have x along a and y in the plane of a and b, and a Born tensor is that of the atom at its site's listed position, with a row for each direction of the field. An element's sites are numbered in the structure's order.", "The structure's stability wasn't tested in HSE06.", "The remaining notes are on the crystal's structure and ground state.", "r²SCAN makes azides too stable beside N₂. So an azide can seem stable though the real one would release energy by giving off N₂.", "The gap in r²SCAN+rVV10 is typically 20 to 30% too narrow, by our tests."], "caution": "Some of these results are doubtful; see the notes after them.", "structure": {"cell": {"a": 3.433, "b": 16.053, "c": 7.275, "beta": 111.31}, "sites": [["Zn", "4e", 0.0558, 0.0847, 0.1026], ["N", "4e", 0.1604, 0.5378, 0.6741], ["N", "4e", 0.1965, 0.74, 0.6392], ["N", "4e", 0.2962, 0.7016, 0.2324], ["N", "4e", 0.3633, 0.0961, 0.5355], ["N", "4e", 0.3938, 0.6386, 0.3318], ["N", "4e", 0.4065, 0.5677, 0.8233]], "relaxed_in": "r²SCAN+rVV10", "starting_structure": "a calculated one from the Materials Project"}, "values": {"electronic_permittivity": 2.93, "refractive_index": 1.71, "principal_refractive_indices": [1.5, 1.755, 1.857], "birefringence": 0.357, "reflectance_below_the_gap": 0.069, "electronic_polarisability_Å3_per_formula_unit": 8.72, "electronic_permittivity_tensor": [[2.35, 0, 0.33], [0, 3.08, 0], [0.33, 0, 3.35]], "born_charges_e": [{"site": "Zn", "mean": 2.36, "tensor": [[1.98, 0.03, 0.32], [-0.07, 2.47, -0.11], [0.05, 0.21, 2.64]]}, {"site": "N1", "mean": -1.69, "tensor": [[-0.84, -0.23, -0.65], [-0.35, -1.44, -0.73], [-0.72, -0.66, -2.79]]}, {"site": "N2", "mean": -0.72, "tensor": [[-0.13, -0.13, -0.09], [-0.11, -1.31, -0.77], [-0.08, -0.87, -0.73]]}, {"site": "N3", "mean": 1.17, "tensor": [[-0.07, -0.22, 0.14], [-0.16, 2.33, -1.43], [0.15, -1.61, 1.24]]}, {"site": "N4", "mean": -0.86, "tensor": [[-0.45, 0.21, -0.47], [0.31, -0.45, 0.76], [-0.63, 0.65, -1.7]]}, {"site": "N5", "mean": -1.59, "tensor": [[-1.11, 0.13, -0.14], [0.11, -2.2, 0.86], [-0.02, 1.07, -1.46]]}, {"site": "N6", "mean": 1.33, "tensor": [[0.61, 0.42, 0.9], [0.58, 0.59, 1.33], [1.26, 1.35, 2.8]]}]}, "ground_state": {"method": "r²SCAN+rVV10", "program": "dft", "energy_above_hull_meV_per_atom": 405, "magnetic_order": "none"}, "notes_on_the_results": {"notes": ["The field's k-mesh was a little too coarse. So HSE06's response is corrected by two thirds of the change that r²SCAN shows from that mesh to a converged one, since HSE06's electronic permittivity changed by about that share in our tests. Uncorrected, the mean electronic permittivity is 2.92."]}, "run_times": {"this_property": ["HSE06 single point (28 atoms, 10 k-points): 19 s on 16 vCPUs (AMD EPYC).", "HSE06 DFPT permittivity and Born charges with their ground state (28 atoms, 10 k-points): 9.8 min on 16 vCPUs (AMD EPYC).", "r²SCAN DFPT permittivity and Born charges with their ground state (28 atoms, 10 k-points): 50 s on 16 vCPUs (AMD EPYC).", "r²SCAN DFPT permittivity and Born charges with their ground state (28 atoms, 28 k-points, 28-point k-mesh for the density and further k-points of its own for the field's response): 14 s on 16 vCPUs (AMD EPYC).", "Together these used 3.0 vCPU-hours."]}}